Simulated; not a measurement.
{"formula": "CdSnSbP", "space_group": "I2_12_12_1", "property": "dielectric response", "method": {"name": "r²SCAN perturbation theory for the field, and r²SCAN+rVV10 finite displacements for the vibrations, at 0 K", "program": "dft", "known_error": "In our tests against measurements, in r²SCAN, electronic permittivities were typically 5% off (81 crystals)."}, "caution": "Some of these results are doubtful; see the notes after them.", "structure": {"cell": {"a": 6.127, "b": 6.264, "c": 12.297}, "sites": [["Cd", "4c", 0, 0.25, 0.1033], ["Sn", "4c", 0, 0.25, 0.6175], ["Sb", "4a", 0.2352, 0, 0.25], ["P", "4b", 0.25, 0.5161, 0]], "relaxed_in": "r²SCAN+rVV10", "starting_structure": "a calculated one from the Open Quantum Materials Database"}, "values": {"static_permittivity": null, "electronic_permittivity": null, "ionic_permittivity": null, "refractive_index": null, "principal_refractive_indices": null, "birefringence": null, "reflectance_below_the_gap": null, "electronic_polarisability_Å3_per_formula_unit": null, "static_permittivity_tensor": null, "electronic_permittivity_tensor": null, "born_charges_e": null, "infrared_active_frequencies_cm-1": null, "permittivity_that_each_adds": null, "other_optical_frequencies_cm-1": null, "highest_polar_longitudinal_frequency_cm-1": null}, "ground_state": {"method": "r²SCAN+rVV10", "program": "dft", "energy_above_hull_meV_per_atom": 44, "magnetic_order": "none"}, "notes_on_the_results": {"notes": ["The numbers that follow are only as calculated, and are too unsure to count as results. In r²SCAN+rVV10 the gap is only 0.08 eV, which is too small for us to rely on the response to a field.", "Electronic permittivity ε∞, with the ions held: 16.62 along a, 15.24 along b and 15.78 along c, with a mean of 15.88. Well below the gap and above the vibrations, the mean gives a refractive index of 3.985, and the birefringence is 0.172.", "Born charges in e, as means over directions: Cd +2.13, Sn +2.32 (principal values +1.98, +2.40 and +2.58), Sb −1.73 (principal values −2.28, −1.55 and −1.37), P −2.71 (principal values −3.13, −2.84 and −2.18).", "Static permittivity, with the ions free and the cell held: 19.6 along a, 18.0 along b and 18.0 along c, with a mean of 18.6. Of the 2.68 that the ions add to the mean permittivity, 0.52 comes from the vibration at 287 cm⁻¹ (kinetic energy 82% P and 14% Sn), 0.35 from that at 258 cm⁻¹ (84% P and 15% Cd) and 0.31 from that at 299 cm⁻¹ (85% P and 15% Sn). The lowest vibration that adds 0.1 or more is at 42 cm⁻¹ (57% Cd, 19% Sn and 16% Sb), and adds 0.12. The polar vibrations' mean frequency, weighted by what each adds and taken over inverse squares, is 128 cm⁻¹.", "Optical vibrations at Γ, without the longitudinal shift, run from 42 to 309 cm⁻¹, and number 21. The lowest optical vibration's kinetic energy is 57% Cd, 19% Sn and 16% Sb, and the highest one's 91% P. With the field that a long polar wave brings, the highest frequency in any direction is 313 cm⁻¹.", "Spin–orbit coupling closes the gap in r²SCAN+rVV10, so these values, which leave it out, may be far off.", "The remaining notes are on the crystal's structure and ground state.", "In r²SCAN+rVV10, a gap as narrow as this crystal's is often half the real one, or less."]}, "run_times": {"this_property": ["r²SCAN+rVV10 finite-difference Γ-point phonons with their ground state (8 atoms, 180 k-points): 6.6 min on 16 vCPUs (AMD EPYC).", "r²SCAN DFPT permittivity and Born charges with their ground state, 2 runs (8 atoms): 28 min (180 k-points, 7,488-point k-mesh for the field's response in a reduced basis) and 3.5 h (640 k-points, 7,728-point k-mesh for the field's response in a reduced basis) on 32 vCPUs.", "Together these used 129 vCPU-hours."]}}